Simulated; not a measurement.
{"formula": "HoNiGe2", "space_group": "Cmcm", "property": "surface energy and work function", "of": {"face": "(0 1 0)", "termination": "Ge, with Ho at 1.11 Å beneath it as cut"}, "method": {"name": "r²SCAN on a slab", "program": "our DFT code", "known_error": "In our r²SCAN tests, work functions were 0.2 eV too low on average and up to 0.7 (37 faces of 16 crystals), and five elements' mean surface energies within 21% of measurement; compounds' are untested."}, "notes": ["The surface stress is rough: in our test on one face of a metal, it went from 0.8 to 1.9 N/m with the mesh and the thickness.", "The cut breaks 24.1 Ho–Ge (3.21 Å) and 12.0 Ge–Ge (2.47 Å) bonds per nm², for the two new faces together.", "The slab is bare and stoichiometric. A learned potential (PET-OMat) chose its cut and starting positions, from which r²SCAN relaxed it. A reconstruction may have been missed, and no other thickness was tried.", "The remaining notes are on the crystal's structure and ground state.", "Ho is calculated as trivalent, with its 4f electrons held in the core, so their moment and levels are left out. Its PAW file is pslibrary's, regenerated with an added f projector that was set by agreement with VASP."], "values": {"surface_energy_J_per_m2": 1.54, "work_function_eV": 4.87, "tensile_surface_stress_averaged_over_directions_N_per_m": 1.0, "outer_atoms_move_out_from_slab_middle_A": {"Ge": -0.08}}, "structure": {"cell": {"a": 4.05, "b": 16.658, "c": 4.107}, "sites": [["Ho", "4c", 0, 0.1082, 0.25], ["Ni", "4c", 0, 0.322, 0.25], ["Ge", "4c", 0, 0.4585, 0.25], ["Ge", "4c", 0, 0.7489, 0.25]], "relaxed_in": "r²SCAN", "starting_structure": "a calculated one from the Materials Project", "slab": {"atoms": 16, "thickness_A": 16.7, "surface_cell": {"a": 4.05, "b": 4.11, "gamma": 90.0}}}, "ground_state": {"method": "r²SCAN", "program": "our DFT code", "energy_above_hull_meV_per_atom": 0, "magnetic_order_without_4f_moments": "none"}, "run_times": {"this_property": ["The learned potential PET-OMat, first guess at the structure, which DFT may not use (8 atoms): 7 s on 4 vCPUs (Intel Xeon).", "The learned potential PET-OMat, screening and relaxations of candidate slabs, 3 runs (at most 112 atoms): from 23 s (1 face) to 3.6 min (14 faces) on 16 vCPUs (AMD EPYC), summing to 4.3 min.", "Our DFT code, r²SCAN relaxation in a fixed cell, 2 runs (cell with vacuum, 5 steps): 25 s (16 atoms, 81 k-points) and 39 s (32 atoms, 28 k-points) on 16 vCPUs.", "Our DFT code, r²SCAN relaxation in a fixed cell (24 atoms, 45 k-points, cell with vacuum, 5 steps): 4.8 min on 4 vCPUs (Intel Xeon Platinum 8259CL).", "Our DFT code, r²SCAN single point, 3 runs: from 1.8 min (8 atoms, 1,568 k-points) to 8.7 min (32 atoms, 60 k-points, cell with vacuum) on 4 vCPUs, summing to 15 min.", "Our DFT code, r²SCAN single point (24 atoms, 98 k-points, cell with vacuum): 4 s on one H100 GPU.", "Our DFT code, r²SCAN single point, 2 runs: 26 s (16 atoms, 196 k-points, cell with vacuum) and 33 s (8 atoms, 1,568 k-points) on 16 vCPUs (Intel Xeon).", "Together these used 3.0 vCPU-hours and 4 s of an H100.", "These runs were for 3 cuts of its faces together."]}}